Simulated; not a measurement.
{"material": "amorphous SiO₂/largely crystalline HfO₂ with an oxide layer of 75% Sc and 25% V", "family": "dipole layers between amorphous silica and largely crystalline hafnia", "design": {"dopant": "V", "codopant": "Sc", "share": 75}, "added_cations_1e14_per_cm2": {"Sc": 5.44, "V": 1.81}, "method": "Learned potentials made this structure. NEP89 quenched the two films, and PET-MAD relaxed them, and then, with every mass set to 25 u, melted the middle of the stack at 5000 K, held it at 3200 K for 4.5 ps, cooled it to 1400 K in 9 ps and then to 100 K, and relaxed it. r²SCAN at 500 eV (PAW, Γ point, dipole correction) then relaxed it for up to 12 steps, towards 0.12 eV/Å. Atoms tagged 0 stayed where the potentials put them, and those tagged 2 moved as one body. The undoped stacks' and crystalline oxides' values were calculated beforehand in the DFT code, with the same PAW files. A threshold shift is the vacuum step of a blank, which is the same stack with a layer of HfO₂, less this stack's.", "check_against_measurements": "This method missed its check: for six elements, differences between mean shifts were 0.32 V off, where 0.25 was allowed and predicting no change gives 0.44. That supports a large change's direction, and not its size. The other quantities are unchecked. Measured with Sc alone, in other stacks: −0.05 V for a whole film of its oxide, with fixed charge taken out (Adachi et al., ECS Transactions 11(4), 157, 2007). No measured shift was compared for V.", "limits": "There is no silicon channel, gate metal or fixed charge, and the layer was put at the interface by hand. The potentials have no explicit long-range electrostatics. PET-MAD's energies favour large dipoles more than r²SCAN's do, so it probably exaggerates differences between layers. The slab's free faces can set its gap. The melt's height is fixed by an assumed volume for each oxide, which the added thickness mostly repeats.", "note": "This is one small glass. Its step scatters from glass to glass by 0.6 to 1.2 V, depending on the layer, so only the mean of many is a prediction. A state's shares are as the DFT code divides it among the atoms, and another division would give other shares.", "zero_of_the_shifts": "The blank only adds HfO₂ to HfO₂, which should shift nothing, yet its vacuum step lies 0.26 ± 0.05 V from that of the stack with no layer, for an unknown cause. So the zero of these shifts is unsure by about that much, and those from the blank were mostly more negative than the measured ones. This layer's mean shift is negative from the blank and positive from the stack with no layer, so the calculation doesn't show which way it moves a threshold.", "threshold_shift_of_all_cells_V": {"mean": -0.195, "standard_error": 0.083, "cells": 126, "mean_from_the_stack_with_no_layer": 0.074}, "r2SCAN": {"vacuum_step_hafnia_less_silica_eV": -0.451, "slab_gap_eV": 2.496, "highest_filled_state_shares": {"O": 0.95, "Si": 0.0, "Hf": 0.05, "Sc": 0.0, "V": 0.0}, "lowest_empty_state_shares": {"O": 0.27, "Si": 0.01, "Hf": 0.01, "Sc": 0.03, "V": 0.69}, "threshold_shift_V": -1.193, "largest_force_left_eV_per_angstrom": 0.079, "dopants": {"Sc": {"effective_coordination_number": 4.32, "oxygen_bond_angstrom": 2.039, "share_of_its_oxygens_on_Si": 0.57, "share_of_its_oxygens_on_Hf": 0.3}, "V": {"effective_coordination_number": 3.9, "oxygen_bond_angstrom": 1.714, "share_of_its_oxygens_on_Si": 0.12, "share_of_its_oxygens_on_Hf": 0.5}}, "Si_O_Si_bridges": 40, "oxygens_on_one_Si": 15, "O_O_bonds": 0}, "structure_from_the_learned_potentials": {"cell_angstrom": [10.5, 10.5, 29.0], "elements": "O Si Si O O Si Si O O Si O O Si O O O O O Si O O O O O O O O O Si O O Si O O O Si Si O O O Si O O O Si O O Si O O Si Si Si O Si O O O O Si O O Si Si Si O Si Si O O O O O O Hf O Hf Hf O O O O Hf Hf O Hf O O O O O O Hf Hf O O Hf Hf O O Hf O O Hf Hf O O O O Hf Hf O O Hf O O Hf O O O O O Hf O O Hf O Hf O Hf O O O O Hf O O O Hf O O O O Hf O Sc O Sc Sc O Sc O O V O O Sc O Sc O O O O O V O", "tags": "0111010000010110100011110101010100000000111101111010001110010101110110011122112221212211122212112211221222211112112111221212121112222212112211211111111111111111111111", "positions_angstrom": [[0.079, 10.281, 7.703], [7.263, 4.617, 11.801], [0.36, 5.052, 16.229], [1.202, 3.591, 9.876], [1.404, 2.57, 7.499], [6.693, 3.701, 9.099], [5.028, 10.358, 7.067], [2.867, 2.865, 5.389], [10.083, 4.404, 7.722], [9.795, 4.608, 6.111], [2.537, 8.238, 8.471], [7.839, 4.081, 10.294], [1.362, 2.436, 5.877], [8.615, 9.381, 9.6], [3.74, 9.873, 10.808], [9.0, 10.304, 5.544], [5.889, 6.096, 15.201], [5.268, 10.115, 8.646], [1.043, 3.939, 8.299], [8.203, 4.44, 5.76], [6.37, 9.817, 10.993], [7.108, 3.828, 19.8], [8.42, 7.343, 15.989], [0.247, 10.254, 12.127], [4.459, 1.349, 6.763], [3.892, 4.381, 16.336], [0.972, 0.906, 5.487], [5.267, 7.741, 9.898], [0.024, 10.211, 6.065], [1.862, 4.208, 12.334], [4.045, 9.175, 6.534], [3.29, 0.388, 12.054], [6.815, 3.069, 7.543], [0.403, 8.743, 5.544], [2.076, 5.134, 7.904], [9.358, 0.05, 8.755], [3.682, 5.298, 8.126], [0.218, 3.483, 5.35], [10.279, 6.094, 5.661], [7.656, 1.917, 5.424], [5.376, 6.116, 10.042], [3.856, 5.561, 9.731], [6.603, 3.31, 12.473], [2.412, 1.667, 11.468], [0.621, 7.326, 6.284], [6.157, 5.263, 8.865], [8.318, 0.641, 11.656], [5.09, 9.34, 10.068], [8.582, 8.448, 12.089], [2.228, 7.192, 6.073], [9.929, 7.974, 16.115], [4.264, 2.882, 6.235], [7.805, 0.562, 6.289], [8.265, 0.832, 7.834], [9.968, 0.967, 11.468], [5.816, 2.565, 9.837], [6.068, 5.726, 11.433], [6.435, 10.212, 6.285], [4.238, 3.925, 7.492], [1.794, 5.34, 13.506], [4.31, 6.599, 7.372], [0.702, 7.962, 10.537], [3.308, 7.849, 7.082], [1.411, 2.984, 11.391], [1.106, 7.917, 9.073], [10.077, 1.007, 9.831], [7.058, 3.302, 5.972], [7.988, 9.551, 11.133], [3.393, 5.566, 13.959], [5.545, 3.432, 5.355], [0.199, 7.421, 7.869], [10.464, 2.428, 11.933], [9.576, 7.726, 20.038], [5.511, 9.111, 15.0], [4.232, 3.805, 22.124], [0.35, 3.808, 23.598], [5.869, 9.121, 19.556], [3.294, 7.394, 18.313], [5.647, 5.56, 21.641], [3.118, 5.555, 21.836], [2.792, 0.304, 23.646], [9.742, 0.138, 19.813], [6.896, 2.054, 23.224], [0.985, 5.311, 19.586], [8.369, 5.555, 21.836], [6.896, 9.054, 23.224], [4.406, 1.956, 18.061], [1.673, 7.3, 19.722], [6.967, 7.292, 19.881], [8.041, 7.304, 23.648], [5.601, 3.808, 23.596], [5.645, 2.058, 21.639], [3.039, 3.514, 18.11], [1.647, 9.053, 23.226], [9.502, 2.009, 18.094], [9.868, 3.686, 20.004], [1.646, 5.554, 23.227], [4.233, 7.305, 22.125], [7.242, 8.9, 17.917], [3.129, 0.032, 16.05], [1.646, 2.054, 23.224], [0.351, 0.308, 23.598], [5.078, 6.493, 17.716], [9.484, 3.805, 22.124], [9.483, 7.307, 22.124], [0.35, 7.31, 23.6], [0.396, 2.059, 21.64], [1.979, 8.963, 17.728], [0.153, 8.845, 14.962], [8.427, 7.218, 18.498], [5.851, 5.6, 19.443], [3.119, 9.054, 21.836], [1.888, 3.48, 19.839], [8.626, 3.939, 18.377], [8.042, 0.304, 23.647], [1.871, 1.82, 17.861], [8.512, 0.2, 18.076], [4.553, 3.872, 19.784], [2.791, 7.302, 23.649], [3.118, 2.057, 21.835], [9.784, 5.697, 18.58], [8.368, 9.056, 21.836], [3.198, 0.258, 18.173], [2.792, 3.804, 23.65], [1.799, 0.164, 19.721], [9.482, 0.306, 22.123], [4.527, 0.265, 19.975], [5.832, 2.191, 19.49], [4.625, 9.107, 17.95], [4.232, 0.306, 22.123], [5.6, 0.309, 23.597], [0.397, 5.56, 21.642], [8.368, 2.056, 21.834], [5.6, 7.308, 23.6], [0.633, 8.99, 19.482], [0.397, 9.058, 21.64], [7.024, 0.453, 19.382], [7.486, 3.325, 15.038], [6.897, 5.554, 23.226], [5.647, 9.058, 21.641], [4.457, 7.414, 20.018], [7.975, 0.657, 16.157], [8.042, 3.804, 23.649], [0.572, 1.912, 19.472], [1.056, 4.69, 14.805], [2.192, 8.964, 15.453], [9.804, 8.846, 17.597], [0.044, 8.343, 12.546], [4.526, 0.188, 14.581], [0.468, 6.718, 16.369], [6.279, 1.718, 11.532], [1.084, 4.285, 17.441], [9.297, 4.62, 16.223], [4.202, 5.782, 15.483], [8.194, 5.303, 12.936], [2.823, 5.496, 18.606], [6.033, 8.0, 16.41], [2.824, 10.048, 13.384], [7.86, 5.296, 14.877], [5.439, 1.704, 15.478], [1.158, 6.758, 13.127], [6.96, 2.646, 17.657], [7.35, 5.55, 17.992], [3.335, 7.261, 16.036], [6.97, 2.074, 15.996], [4.708, 1.02, 12.603]]}, "structure_after_r2SCAN": {"cell_angstrom": [10.5, 10.5, 29.0], "elements": "O Si Si O O Si Si O O Si O O Si O O O O O Si O O O O O O O O O Si O O Si O O O Si Si O O O Si O O O Si O O Si O O Si Si Si O Si O O O O Si O O Si Si Si O Si Si O O O O O O Hf O Hf Hf O O O O Hf Hf O Hf O O O O O O Hf Hf O O Hf Hf O O Hf O O Hf Hf O O O O Hf Hf O O Hf O O Hf O O O O O Hf O O Hf O Hf O Hf O O O O Hf O O O Hf O O O O Hf O Sc O Sc Sc O Sc O O V O O Sc O Sc O O O O O V O", "tags": "0111010000010110100011110101010100000000111101111010001110010101110110011122112221212211122212112211221222211112112111221212121112222212112211211111111111111111111111", "positions_angstrom": [[0.079, 10.281, 7.703], [7.375, 4.654, 11.673], [0.544, 5.155, 15.945], [1.144, 3.596, 9.851], [1.404, 2.57, 7.499], [6.7, 3.744, 9.05], [5.028, 10.358, 7.067], [2.867, 2.865, 5.389], [10.083, 4.404, 7.722], [9.795, 4.608, 6.111], [2.537, 8.238, 8.471], [7.9, 4.083, 10.17], [1.362, 2.436, 5.877], [8.592, 9.403, 9.6], [3.701, 9.832, 10.706], [9.0, 10.304, 5.544], [6.067, 6.187, 14.805], [5.268, 10.115, 8.646], [1.043, 3.939, 8.299], [8.203, 4.44, 5.76], [6.349, 9.819, 10.991], [7.29, 3.918, 19.376], [8.593, 7.416, 15.618], [0.224, 10.308, 12.088], [4.459, 1.349, 6.763], [4.077, 4.458, 15.954], [0.972, 0.906, 5.487], [5.283, 7.745, 9.843], [0.024, 10.211, 6.065], [1.994, 4.199, 12.18], [4.045, 9.175, 6.534], [3.253, 0.39, 11.896], [6.815, 3.069, 7.543], [0.403, 8.743, 5.544], [2.076, 5.134, 7.904], [9.358, 0.05, 8.755], [3.682, 5.298, 8.126], [0.218, 3.483, 5.35], [10.279, 6.094, 5.661], [7.656, 1.917, 5.424], [5.418, 6.131, 9.989], [3.901, 5.545, 9.724], [6.69, 3.38, 12.375], [2.329, 1.625, 11.331], [0.621, 7.326, 6.284], [6.191, 5.306, 8.791], [8.294, 0.686, 11.616], [5.092, 9.331, 10.048], [8.563, 8.492, 12.098], [2.228, 7.192, 6.073], [10.087, 8.056, 15.782], [4.264, 2.882, 6.235], [7.805, 0.562, 6.289], [8.265, 0.832, 7.834], [9.945, 1.017, 11.444], [5.78, 2.658, 9.8], [6.171, 5.758, 11.345], [6.435, 10.212, 6.285], [4.238, 3.925, 7.492], [1.965, 5.412, 13.264], [4.31, 6.599, 7.372], [0.651, 8.095, 10.489], [3.308, 7.849, 7.082], [1.396, 2.981, 11.337], [1.096, 7.963, 9.052], [10.054, 1.046, 9.808], [7.058, 3.302, 5.972], [7.971, 9.582, 11.134], [3.568, 5.692, 13.627], [5.545, 3.432, 5.355], [0.199, 7.421, 7.869], [10.446, 2.478, 11.917], [9.75, 7.843, 19.624], [5.729, 9.222, 14.61], [4.421, 3.894, 21.7], [0.539, 3.897, 23.175], [6.05, 9.205, 19.144], [3.463, 7.493, 17.898], [5.836, 5.649, 21.217], [3.307, 5.644, 21.412], [2.981, 0.393, 23.223], [9.925, 0.24, 19.402], [7.084, 2.143, 22.801], [1.195, 5.399, 19.192], [8.558, 5.644, 21.413], [7.085, 9.143, 22.801], [4.622, 2.038, 17.647], [1.853, 7.394, 19.306], [7.136, 7.358, 19.468], [8.23, 7.392, 23.224], [5.79, 3.897, 23.172], [5.834, 2.147, 21.215], [3.253, 3.605, 17.735], [1.836, 9.142, 22.802], [9.711, 2.099, 17.676], [10.067, 3.763, 19.594], [1.835, 5.643, 22.803], [4.422, 7.394, 21.702], [7.425, 8.992, 17.53], [3.326, 0.143, 15.733], [1.835, 2.143, 22.801], [0.54, 0.397, 23.174], [5.243, 6.578, 17.25], [9.672, 3.894, 21.701], [9.672, 7.396, 21.701], [0.539, 7.398, 23.177], [0.585, 2.148, 21.217], [2.137, 9.073, 17.338], [0.289, 8.912, 14.616], [8.597, 7.296, 18.115], [6.021, 5.682, 19.007], [3.308, 9.143, 21.413], [2.101, 3.572, 19.467], [8.827, 4.024, 17.982], [8.231, 0.393, 23.223], [2.08, 1.93, 17.47], [8.696, 0.307, 17.694], [4.748, 3.958, 19.356], [2.98, 7.391, 23.225], [3.307, 2.146, 21.412], [9.942, 5.786, 18.245], [8.557, 9.145, 21.412], [3.389, 0.36, 17.81], [2.981, 3.893, 23.226], [1.979, 0.265, 19.336], [9.671, 0.395, 21.699], [4.714, 0.346, 19.557], [6.036, 2.269, 19.08], [4.811, 9.188, 17.534], [4.42, 0.395, 21.7], [5.789, 0.398, 23.173], [0.586, 5.648, 21.218], [8.557, 2.145, 21.411], [5.789, 7.397, 23.176], [0.816, 9.088, 19.083], [0.586, 9.147, 21.217], [7.21, 0.537, 19.0], [7.854, 3.366, 14.691], [7.086, 5.643, 22.802], [5.836, 9.147, 21.218], [4.646, 7.502, 19.582], [8.214, 0.672, 15.733], [8.231, 3.893, 23.225], [0.774, 2.018, 19.066], [1.29, 4.747, 14.579], [2.348, 9.084, 15.109], [9.968, 8.952, 17.211], [0.045, 8.384, 12.475], [4.69, 0.286, 14.312], [0.634, 6.818, 16.056], [6.297, 1.791, 11.452], [1.248, 4.39, 17.166], [9.493, 4.718, 15.925], [4.395, 5.89, 15.154], [8.39, 5.362, 12.705], [3.045, 5.591, 18.217], [6.232, 8.111, 16.018], [2.869, 10.028, 13.228], [8.028, 5.388, 14.637], [5.725, 1.819, 14.991], [1.245, 6.782, 12.885], [7.187, 2.655, 17.251], [7.519, 5.626, 17.55], [3.487, 7.378, 15.649], [7.253, 2.113, 15.582], [4.651, 1.104, 12.369]]}, "run_times": ["melt and quench of 2 cells with the learned potential PET-MAD, 64 runs (166 atoms): 2,687 to 6,491 s each on 4 vCPUs (AMD EPYC, Intel Xeon).", "r²SCAN relaxation, 128 runs (166 atoms): 112 to 1,077 s each on 16 vCPUs (AMD EPYC, Intel Xeon).", "HSE06 single point, 4 runs (166 atoms): 555 to 1,062 s each on 16 vCPUs (AMD EPYC, Intel Xeon)."]}